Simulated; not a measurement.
{"formula": "Cu2MnSnSeS3", "space_group": "Cm", "property": "piezoelectric response", "method": {"name": "r²SCAN, from the Berry phases and stresses of strained cells, the Born charges and the vibrations at Γ, at 0 K, with those charges from Berry phases, and with the electronic permittivity in PBEsol+U (U = 3.9 eV on Mn), in its magnetic order and averaged over that order's domains", "program": "dft", "known_error": "In our tests of r²SCAN on three crystals like wurtzite, d₃₃ was 2 to 20% from the measured one, and a soft crystal's coefficients, or those whose electrons' and atoms' parts largely cancel, can be much further off; none of those tests was on a magnet."}, "notes": ["The coefficients are the independent ones of one structural domain, in Voigt's notation, with x along a and y in the plane of a and b. e is for a held strain, and d for a free crystal. Both change sign in the inverted crystal.", "The values leave out spin–orbit coupling.", "The remaining notes are on the crystal's structure and ground state.", "r²SCAN can choose the wrong magnetic order, or give one to a crystal that really has none."], "caution": "Some of these results are doubtful; see the notes after them.", "structure": {"cell": {"a": 7.853, "b": 7.848, "c": 6.73, "beta": 125.52}, "sites": [["Cu", "4b", 0, 0.2354, 0], ["Mn", "2a", 0.4947, 0, 0.4724], ["Sn", "2a", 0.9895, 0, 0.4861], ["Se", "2a", 0.3872, 0, 0.7625], ["S", "2a", 0.8722, 0, 0.7526], ["S", "4b", 0.3579, 0.2505, 0.2166]], "relaxed_in": "r²SCAN", "starting_structure": "a calculated one from the Open Quantum Materials Database"}, "values": {"largest_longitudinal_e_C_per_m2": null, "largest_longitudinal_d_pC_per_N": null, "largest_shear_d_pC_per_N": null, "size_of_hydrostatic_d_pC_per_N": null, "largest_longitudinal_g_mV_m_per_N": null, "largest_thickness_coupling_k2_percent": null, "largest_shear_thickness_coupling_k2_percent": null, "largest_clamped_film_e31f_C_per_m2": null, "largest_harvesting_figure_GPa": null, "e_C_per_m2": null, "d_pC_per_N": null}, "ground_state": {"method": "r²SCAN", "program": "dft", "energy_above_hull_meV_per_atom": 20, "magnetic_order": "antiferromagnetic"}, "notes_on_the_results": {"notes": ["Perturbation theory here doesn't take r²SCAN with spin, so the electronic permittivity, on which k² and g rest in part, is PBEsol+U's. HSE06 gave no electronic permittivity. The response to a field didn't converge with the k-points of our usual mesh, and no finer one was run. So PBEsol stood in for HSE06, with a U of 3.9 eV on Mn. In our tests PBEsol+U's value was 8 to 34% above HSE06's in seven magnets, and 81% in one with a narrow gap, so it doesn't compare well with another crystal's in HSE06.", "The numbers that follow are only as calculated, and are too unsure to count as results. In PBEsol+U the least direct gap is only 0.16 eV, under our limit of 0.3 eV, below which the response to a field may not be converged.", "Piezoelectric stress coefficients, with x along a and y in the plane of a and b: e₁₁ = 0.02, e₁₂ = −0.02, e₁₃ = −0.02, e₁₅ = 0.23, e₂₄ = −0.14, e₂₆ = −0.02, e₃₁ = 0.13, e₃₂ = −0.09, e₃₃ = 0.06 and e₃₅ = −0.01 C/m².", "Elastic constants, with the atoms free and no field: C₁₁ = 115, C₁₂ = 37.5, C₁₃ = 57.7, C₂₂ = 111, C₂₃ = 58.8, C₃₃ = 90.4, C₄₄ = 33.1, C₅₅ = 33.1, C₆₆ = 13.4, C₁₅ = −0.2, C₂₅ = 0.4, C₃₅ = 0.4 and C₄₆ = 0.0 GPa.", "The longitudinal e is largest in size along (x, y, z) = (−0.77, 0.00, 0.63), at +0.24 C/m². Of that, −0.64 comes from the electrons with the atoms held, and +0.88 from the atoms' shifts.", "A plate's most nearly longitudinal thickness vibration has a coupling k² of up to 0.4%, with the plate's normal along (x, y, z) = (0.80, 0.00, 0.60). Along it, the static permittivity with the cell held is 14.4, and the stiffness against stretching is 116 GPa. A shear thickness vibration's k² is up to 1.2%, with the normal along (x, y, z) = (−1.00, 0.00, 0.03). Its motion is along (x, y, z) = (0.04, 0.00, 1.00), with an e of 0.23 C/m² in size and a stiffness at zero field of 33.0 GPa. The static permittivity along that normal is 14.8.", "In a film that its substrate holds in the plane, the transverse coefficient e₃₁,f, which is the charge on its faces for a stretch in the plane, is up to 0.21 C/m² in size, with the film's normal along (x, y, z) = (0.82, 0.00, 0.58). With that normal, e₃₁,f is −0.21 C/m² for a stretch along (x, y, z) = (−0.58, 0.00, 0.82), against −0.18 for one across that. Of the −0.21, +0.62 comes from the electrons with the atoms held, and −0.83 from the atoms' shifts. The harvesting figure e₃₁,f²/ε is up to 0.36 GPa, with the normal along (x, y, z) = (0.81, 0.00, 0.58), where the film's relative permittivity is 14.5.", "In size, the largest longitudinal d is 3.4 pC/N, along (x, y, z) = (0.81, 0.00, 0.58). The largest voltage coefficient g of a plate with electrodes on its faces, which is d over the free crystal's permittivity, both along its normal, is 26.1 mV m/N, along (x, y, z) = (0.81, 0.00, 0.59). The largest shear coefficient of any cut is 6.9 pC/N in size, with the field along (x, y, z) = (−1.00, 0.00, 0.05), and the shear in a plane that contains the field. The hydrostatic coefficient, which is the polarisation that an equal pressure on all sides gives, is 0.4 pC/N in size.", "The electrons' and the atoms' parts largely cancel, so e and the figures that follow from it are rough.", "A comparison in PBEsol, with a U of 3.9 eV on Mn, on the crystal relaxed again, gave no result. In PBEsol+U the least direct gap is only 0.15 eV, under our limit of 0.3 eV, below which the response to a field may not be converged. That relaxation, and any run in PBEsol with phonons or Berry phases, count in this record's times, but not in its values.", "The remaining notes are on the crystal's structure and ground state.", "Without a U, the gap in r²SCAN of a compound with moments on an open d shell can be several times too narrow."]}, "run_times": {"this_property": ["r²SCAN finite-difference Γ-point phonons with their ground state (16 atoms, 126 k-points, spin-polarised): 74 min on 16 vCPUs (Intel Xeon).", "r²SCAN single point with Berry-phase polarisation, 62 runs (16 atoms, spin-polarised): from 42 s (168 k-points) to 3.7 min (280 k-points) on 16 vCPUs, summing to 99 min.", "HSE06 single point (16 atoms, 32 k-points, spin-polarised): 96 s on 16 vCPUs (AMD EPYC).", "HSE06 DFPT permittivity and Born charges with their ground state (16 atoms, 32 k-points, spin-polarised): 85 min on 32 vCPUs (Intel Xeon).", "PBEsol+U single point, 6 runs (16 atoms, spin-polarised): from 16 s (18 k-points, light settings) to 54 s (32 k-points) on 4 vCPUs (Intel Xeon), summing to 3.1 min.", "PBEsol+U single point, 3 runs (16 atoms, spin-polarised): from 27 s (144 k-points) to 48 s (126 k-points) on 16 vCPUs (Intel Xeon), summing to 1.9 min.", "PBEsol+U search for the lowest filling of the orbitals, 3 runs (16 atoms, 12 k-points, spin-polarised, light settings): 36 to 54 s each on 4 vCPUs (Intel Xeon), summing to 2.1 min.", "PBEsol+U single point with band energies, 4 runs (16 atoms, 126 k-points, spin-polarised): from 23 s (bands at 7 k-points) to 92 s (bands at 226 k-points) on 16 vCPUs, summing to 4.1 min.", "PBEsol+U DFPT permittivity and Born charges with their ground state (16 atoms, 126 k-points, 224-point k-mesh for the density and further k-points of its own for the field's response, spin-polarised): 15 min on 32 vCPUs (Intel Xeon).", "PBEsol+U relaxation (16 atoms, 72 k-points, spin-polarised, 6 steps): 62 s on 16 vCPUs (Intel Xeon).", "Together these used 102 vCPU-hours."]}}